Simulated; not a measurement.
{"material": "amorphous SiO₂/largely crystalline HfO₂ with an oxide layer of 50% Ba and 50% Tl, at 10.9×10¹⁴ cations/cm²", "family": "thinner and thicker dipole layers between amorphous silica and largely crystalline hafnia", "design": {"dopant": "Tl", "codopant": "Ba", "share": 50, "cations": 12}, "added_cations_1e14_per_cm2": {"Ba": 5.44, "Tl": 5.44}, "method": "Learned potentials made this structure. NEP89 quenched the two films, and PET-MAD relaxed them, and then, with every mass set to 25 u, melted the middle of the stack at 5000 K, held it at 3200 K for 4.5 ps, cooled it to 1400 K in 9 ps and then to 100 K, and relaxed it. r²SCAN at 500 eV (PAW, Γ point, dipole correction) then relaxed it for up to 12 steps, towards 0.12 eV/Å. Atoms tagged 0 stayed where the potentials put them, and those tagged 2 moved as one body. The undoped stacks' and crystalline oxides' values were calculated beforehand in the DFT code, with the same PAW files. A threshold shift is the vacuum step of a blank, which is the same stack with a layer of HfO₂, less this stack's. The blank's layer has as many cations as this one. What HSE06 adds to the blank is taken from a blank with eight. No cell was tested for whether bonds still join the silica to the hafnia.", "check_against_measurements": "At this dose the method failed its check. With La, Al and Y, mean shifts from the blank were 0.37 V off, where predicting no shift gives 0.29, though the three came out in the measured order. From the stack with no layer, which wasn't the check's zero, they were 0.20 V off. The measured values were interpolated or scaled from other doses, and the other elements and quantities are unchecked at this one. No measured shift was compared for Ba. No measured shift was compared for Tl.", "limits": "There is no silicon channel, gate metal or fixed charge, and the layer was put at the interface by hand. The potentials have no explicit long-range electrostatics. PET-MAD's energies favour large dipoles more than r²SCAN's do, so it probably exaggerates differences between layers. The slab's free faces can set its gap. The melt's height is fixed by an assumed volume for each oxide, which the added thickness mostly repeats.", "note": "This is one small glass. Its step scatters from glass to glass by 0.6 to 1.2 V, depending on the layer, so only the mean of many is a prediction. A state's shares are as the DFT code divides it among the atoms, and another division would give other shares.", "zero_of_the_shifts": "The blank only adds HfO₂ to HfO₂, which should shift nothing, yet its vacuum step lies 0.41 ± 0.05 V from that of the stack with no layer, for an unknown cause. So the zero of these shifts is unsure by about that much, and those from the blank were mostly more negative than the measured ones.", "threshold_shift_of_all_cells_V": {"mean": -1.543, "standard_error": 0.081, "cells": 124, "mean_from_the_stack_with_no_layer": -1.138}, "r2SCAN": {"vacuum_step_hafnia_less_silica_eV": 0.468, "slab_gap_eV": 3.211, "highest_filled_state_shares": {"O": 0.61, "Si": 0.01, "Hf": 0.03, "Ba": 0.01, "Tl": 0.34}, "lowest_empty_state_shares": {"O": 0.39, "Si": 0.04, "Hf": 0.01, "Ba": 0.02, "Tl": 0.54}, "threshold_shift_V": -1.821, "largest_force_left_eV_per_angstrom": 0.112, "dopants": {"Ba": {"effective_coordination_number": 4.82, "oxygen_bond_angstrom": 2.639, "share_of_its_oxygens_on_Si": 0.59, "share_of_its_oxygens_on_Hf": 0.55}, "Tl": {"effective_coordination_number": 3.77, "oxygen_bond_angstrom": 2.622, "share_of_its_oxygens_on_Si": 0.57, "share_of_its_oxygens_on_Hf": 0.43}}, "Si_O_Si_bridges": 41, "oxygens_on_one_Si": 14, "O_O_bonds": 0}, "structure_from_the_learned_potentials": {"cell_angstrom": [10.5, 10.5, 31.0], "elements": "O O O O Si Si O Si Si Si Si O O Si O O O O Si O O O Si O O O Si Si O Si Si Si Si O O O O Si O O O Si O Si O O O O Si O O O O O O Si Si O Si O O O O O Si O O O O Si O O Hf O O O O O O O O O O O O O O Hf O Hf O Hf O O Hf O O O O O Hf Hf O Hf O O O O O Hf O Hf Hf Hf O Hf O Hf O Hf O O O O O O Hf Hf Hf O Hf O O O Hf Hf Hf O O O O Hf Hf O O Ba Tl O Tl O Ba Tl Tl O Ba Ba Ba O O O O Tl Tl Ba O", "tags": "111001101011111101001001001001000101011101111011100000110100111010100101112111121122211222112212121121212222222112221212121211122212112121121112111111111111111111111", "positions_angstrom": [[7.148, 4.488, 15.553], [2.043, 8.533, 12.047], [2.844, 8.932, 15.192], [1.158, 9.436, 7.357], [10.282, 9.322, 8.164], [6.989, 7.166, 12.323], [6.066, 2.245, 14.613], [3.871, 9.848, 6.672], [3.463, 10.4, 14.824], [7.702, 5.45, 6.623], [6.404, 3.821, 14.32], [4.481, 8.877, 12.493], [1.697, 3.0, 10.484], [1.267, 8.741, 15.724], [4.58, 6.552, 15.845], [8.966, 1.958, 12.422], [6.388, 6.367, 6.424], [2.71, 0.24, 10.682], [8.786, 3.986, 9.016], [4.925, 8.612, 6.502], [10.278, 4.525, 9.35], [4.45, 1.598, 8.993], [5.206, 7.167, 7.185], [5.219, 10.039, 10.263], [5.641, 7.363, 8.75], [8.546, 9.056, 5.584], [4.744, 6.202, 14.326], [4.771, 2.083, 7.48], [7.656, 3.997, 5.889], [1.342, 4.488, 10.026], [1.164, 9.407, 5.746], [3.706, 4.853, 8.08], [9.131, 0.048, 5.986], [4.813, 4.962, 9.317], [3.899, 6.18, 7.144], [8.142, 3.421, 10.393], [9.299, 10.493, 7.616], [8.517, 3.498, 12.061], [5.995, 0.554, 12.57], [2.952, 0.347, 13.323], [9.624, 7.906, 7.703], [2.061, 10.192, 12.124], [8.486, 6.982, 12.735], [5.67, 9.693, 11.767], [4.96, 4.577, 14.064], [0.422, 7.996, 5.337], [1.532, 5.57, 11.181], [6.416, 6.242, 11.072], [5.223, 6.408, 9.995], [3.931, 3.467, 7.248], [6.352, 2.299, 7.348], [4.395, 0.877, 6.437], [0.125, 0.099, 5.28], [2.744, 9.601, 5.487], [7.815, 0.211, 14.484], [3.909, 0.157, 9.567], [9.46, 7.758, 6.067], [3.483, 6.582, 13.319], [7.792, 2.586, 6.694], [8.871, 6.288, 5.847], [3.93, 7.068, 10.719], [7.146, 3.852, 12.859], [6.073, 6.939, 13.652], [8.246, 1.367, 5.704], [6.301, 0.712, 14.18], [8.867, 2.793, 7.905], [5.107, 10.358, 14.919], [2.251, 5.004, 8.778], [7.91, 5.144, 8.229], [3.439, 7.669, 12.142], [3.472, 9.816, 8.26], [10.452, 9.423, 9.715], [10.05, 9.27, 18.695], [0.694, 7.311, 15.438], [1.456, 9.496, 25.717], [5.505, 8.916, 20.558], [8.258, 6.418, 22.052], [4.58, 3.009, 19.314], [1.378, 3.982, 20.578], [6.698, 5.998, 25.72], [9.828, 0.406, 17.488], [1.316, 9.318, 17.302], [1.77, 7.746, 23.9], [9.514, 9.501, 25.668], [9.51, 6.005, 25.675], [2.926, 6.139, 22.003], [2.965, 2.223, 21.984], [5.551, 0.748, 25.289], [4.301, 4.255, 23.707], [8.143, 6.002, 24.198], [0.319, 5.948, 21.721], [7.012, 7.592, 20.853], [4.3, 0.748, 23.702], [7.026, 4.25, 23.904], [4.042, 7.786, 21.548], [7.025, 0.75, 23.904], [0.459, 7.159, 19.355], [4.256, 6.008, 25.665], [1.495, 2.596, 17.738], [9.137, 4.526, 19.924], [5.554, 4.25, 25.292], [1.874, 0.653, 21.474], [7.024, 7.75, 23.907], [2.637, 2.924, 19.367], [1.774, 0.748, 23.9], [9.553, 0.75, 23.714], [9.512, 2.5, 25.669], [6.699, 9.5, 25.72], [1.771, 4.252, 23.895], [2.888, 9.498, 24.184], [4.257, 9.501, 25.657], [9.958, 7.725, 21.72], [1.9, 5.981, 20.212], [0.308, 0.748, 25.295], [9.552, 4.252, 23.715], [5.55, 7.749, 25.293], [3.002, 9.527, 22.084], [0.309, 4.249, 25.296], [8.864, 8.042, 20.071], [0.306, 7.747, 25.298], [0.248, 9.656, 21.204], [1.455, 5.995, 25.718], [8.674, 0.141, 19.654], [1.455, 2.502, 25.711], [10.403, 2.05, 15.118], [5.559, 6.464, 21.55], [0.934, 1.124, 16.601], [2.891, 6.0, 24.187], [8.141, 9.5, 24.196], [4.258, 2.5, 25.656], [10.078, 3.94, 21.518], [6.699, 2.499, 25.716], [2.474, 0.779, 19.617], [9.692, 4.518, 12.281], [8.143, 2.499, 24.195], [9.094, 6.256, 18.82], [2.89, 2.501, 24.182], [2.894, 0.874, 15.959], [0.202, 1.871, 21.365], [9.553, 7.747, 23.714], [0.394, 9.945, 14.985], [9.71, 0.73, 13.885], [9.08, 0.634, 21.482], [4.3, 7.748, 23.704], [8.174, 9.367, 22.128], [5.241, 5.079, 17.764], [8.621, 3.212, 17.299], [9.536, 5.323, 17.17], [1.315, 4.128, 13.195], [7.072, 6.437, 19.167], [5.739, 4.022, 21.468], [5.433, 0.696, 21.423], [1.552, 5.131, 16.413], [8.992, 8.134, 17.571], [10.169, 7.17, 10.978], [3.808, 9.421, 18.222], [10.302, 1.391, 10.135], [0.54, 0.183, 12.321], [8.286, 2.508, 22.022], [2.79, 4.954, 18.728], [6.93, 8.708, 11.738], [7.346, 0.244, 17.681], [4.12, 3.081, 11.606], [8.632, 6.842, 15.292], [3.169, 7.556, 19.777]]}, "structure_after_r2SCAN": {"cell_angstrom": [10.5, 10.5, 31.0], "elements": "O O O O Si Si O Si Si Si Si O O Si O O O O Si O O O Si O O O Si Si O Si Si Si Si O O O O Si O O O Si O Si O O O O Si O O O O O O Si Si O Si O O O O O Si O O O O Si O O Hf O O O O O O O O O O O O O O Hf O Hf O Hf O O Hf O O O O O Hf Hf O Hf O O O O O Hf O Hf Hf Hf O Hf O Hf O Hf O O O O O O Hf Hf Hf O Hf O O O Hf Hf Hf O O O O Hf Hf O O Ba Tl O Tl O Ba Tl Tl O Ba Ba Ba O O O O Tl Tl Ba O", "tags": "111001101011111101001001001001000101011101111011100000110100111010100101112111121122211222112212121121212222222112221212121211122212112121121112111111111111111111111", "positions_angstrom": [[7.128, 4.452, 15.515], [2.059, 8.514, 12.028], [2.831, 8.875, 15.123], [1.158, 9.436, 7.357], [10.282, 9.322, 8.164], [6.998, 7.127, 12.306], [6.037, 2.206, 14.571], [3.871, 9.848, 6.672], [3.459, 10.348, 14.803], [7.702, 5.45, 6.623], [6.383, 3.78, 14.29], [4.503, 8.841, 12.458], [1.698, 2.947, 10.401], [1.259, 8.653, 15.664], [4.586, 6.52, 15.828], [8.958, 1.919, 12.418], [6.388, 6.367, 6.424], [2.729, 0.221, 10.676], [8.786, 3.986, 9.016], [4.925, 8.612, 6.502], [10.279, 4.524, 9.339], [4.45, 1.598, 8.993], [5.206, 7.167, 7.185], [5.244, 10.024, 10.235], [5.641, 7.363, 8.75], [8.546, 9.056, 5.584], [4.746, 6.172, 14.309], [4.771, 2.083, 7.48], [7.656, 3.997, 5.889], [1.344, 4.451, 10.014], [1.164, 9.407, 5.746], [3.706, 4.853, 8.08], [9.131, 0.048, 5.986], [4.825, 4.953, 9.296], [3.899, 6.18, 7.144], [8.148, 3.409, 10.386], [9.299, 10.493, 7.616], [8.516, 3.457, 12.06], [6.009, 0.52, 12.542], [2.966, 0.318, 13.302], [9.624, 7.906, 7.703], [2.067, 10.175, 12.109], [8.495, 6.923, 12.707], [5.69, 9.66, 11.74], [4.946, 4.546, 14.024], [0.422, 7.996, 5.337], [1.55, 5.498, 11.194], [6.415, 6.21, 11.055], [5.224, 6.394, 9.985], [3.931, 3.467, 7.248], [6.352, 2.299, 7.348], [4.395, 0.877, 6.437], [0.125, 0.099, 5.28], [2.744, 9.601, 5.487], [7.802, 0.171, 14.47], [3.924, 0.151, 9.566], [9.46, 7.758, 6.067], [3.487, 6.554, 13.3], [7.792, 2.586, 6.694], [8.871, 6.288, 5.847], [3.918, 7.036, 10.699], [7.133, 3.817, 12.831], [6.071, 6.903, 13.623], [8.246, 1.367, 5.704], [6.292, 0.67, 14.158], [8.867, 2.793, 7.905], [5.103, 10.301, 14.882], [2.251, 5.004, 8.778], [7.91, 5.144, 8.229], [3.451, 7.646, 12.13], [3.472, 9.816, 8.26], [10.454, 9.407, 9.714], [10.047, 9.127, 18.672], [0.697, 7.219, 15.381], [1.446, 9.363, 25.685], [5.502, 8.804, 20.563], [8.238, 6.293, 22.02], [4.566, 2.918, 19.296], [1.369, 3.871, 20.561], [6.688, 5.865, 25.687], [9.805, 0.273, 17.445], [1.314, 9.226, 17.24], [1.76, 7.613, 23.868], [9.503, 9.368, 25.635], [9.5, 5.872, 25.642], [2.9, 6.021, 21.958], [2.959, 2.088, 21.906], [5.541, 0.615, 25.256], [4.29, 4.122, 23.675], [8.132, 5.868, 24.166], [0.292, 5.841, 21.648], [7.013, 7.471, 20.817], [4.29, 0.615, 23.67], [7.016, 4.117, 23.872], [4.034, 7.652, 21.512], [7.015, 0.616, 23.871], [0.468, 7.026, 19.237], [4.246, 5.875, 25.633], [1.437, 2.485, 17.744], [9.126, 4.383, 19.879], [5.544, 4.117, 25.259], [1.86, 0.511, 21.434], [7.014, 7.617, 23.874], [2.626, 2.805, 19.373], [1.764, 0.615, 23.868], [9.543, 0.617, 23.681], [9.502, 2.366, 25.636], [6.689, 9.367, 25.688], [1.761, 4.119, 23.862], [2.878, 9.364, 24.152], [4.247, 9.368, 25.625], [9.942, 7.618, 21.712], [1.882, 5.87, 20.164], [0.298, 0.615, 25.262], [9.542, 4.119, 23.682], [5.54, 7.616, 25.26], [2.987, 9.393, 22.044], [0.298, 4.116, 25.263], [8.88, 7.889, 20.037], [0.296, 7.614, 25.266], [0.234, 9.533, 21.17], [1.445, 5.862, 25.686], [8.669, -0.0, 19.626], [1.445, 2.369, 25.679], [10.405, 1.964, 15.104], [5.544, 6.328, 21.457], [0.919, 1.015, 16.604], [2.881, 5.866, 24.154], [8.13, 9.367, 24.164], [4.248, 2.367, 25.624], [10.065, 3.817, 21.485], [6.689, 2.366, 25.683], [2.453, 0.647, 19.569], [9.703, 4.466, 12.273], [8.133, 2.366, 24.162], [9.092, 6.113, 18.791], [2.88, 2.368, 24.15], [2.883, 0.809, 15.943], [0.192, 1.744, 21.338], [9.543, 7.614, 23.682], [0.364, 9.841, 14.927], [9.702, 0.661, 13.878], [9.065, 0.516, 21.453], [4.29, 7.615, 23.672], [8.18, 9.218, 22.09], [5.195, 5.007, 17.764], [8.572, 3.1, 17.24], [9.513, 5.195, 17.12], [1.314, 4.027, 13.219], [7.072, 6.322, 19.116], [5.767, 3.892, 21.454], [5.398, 0.591, 21.388], [1.515, 4.997, 16.416], [8.974, 8.028, 17.54], [10.234, 7.154, 11.018], [3.805, 9.309, 18.193], [10.272, 1.373, 10.145], [0.549, 0.17, 12.3], [8.278, 2.386, 21.985], [2.752, 4.823, 18.672], [6.948, 8.669, 11.71], [7.344, 0.137, 17.672], [4.114, 3.081, 11.632], [8.615, 6.763, 15.294], [3.176, 7.426, 19.731]]}, "run_times": ["melt and quench of 2 cells with the learned potential PET-MAD, 64 runs (165 atoms): 3,746 to 5,618 s each on 4 vCPUs (AMD EPYC).", "r²SCAN relaxation, 124 runs (165 atoms): 135 to 843 s each on 16 vCPUs (AMD EPYC, Intel Xeon).", "HSE06 single point, 4 runs (165 atoms): 507 to 550 s each on 16 vCPUs (AMD EPYC)."]}